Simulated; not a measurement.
{"formula": "Tl2Ni3PtS6", "space_group": "P-3m1", "property": "effective masses", "method": {"name": "r²SCAN without spin–orbit coupling or phonons, as the bare bands' conductivity masses, averaged over each edge's carriers at 300 K", "program": "The DFT code and BoltzTraP2 26.3.1", "known_error": "We have no test on the edges of a gap that may lie between d levels, whose masses depend strongly on the functional."}, "notes": ["A carrier's mass is the harmonic mean over directions.", "The distance to the next band is the least at one k-point, among the states within 0.1 eV of the edge.", "Spin–orbit coupling on its heavy atoms can change the masses markedly."], "caution": "Some of these results are doubtful; see the notes after them.", "values": {"electron_mass_mₑ": 0.62, "electron_masses_by_direction_mₑ": {"in the ab plane": 0.5, "along c": 1.2}, "electron_density_of_states_mass_mₑ": 1.0, "effective_density_of_conduction_states_at_300_K_per_cm3": 2.6e+19, "conduction_bottom_at": "H", "distance_to_the_next_conduction_band_eV": 0.73, "hole_mass_mₑ": 0.97, "hole_masses_by_direction_mₑ": {"in the ab plane": 1.1, "along c": 0.78}, "hole_density_of_states_mass_mₑ": 3.0, "effective_density_of_valence_states_at_300_K_per_cm3": 1.3e+20, "valence_top_at": "M", "distance_to_the_next_valence_band_eV": 0.24}, "structure": {"cell": {"a": 6.861, "c": 6.024}, "sites": [["Tl", "2d", "1/3", "2/3", 0.369], ["Ni", "3e", 0.5, 0, 0], ["Pt", "1a", 0, 0, 0], ["S", "6i", 0.1775, 0.8225, 0.8168]], "relaxed_in": "r²SCAN", "starting_structure": "a calculated one from the Open Quantum Materials Database"}, "ground_state": {"method": "r²SCAN", "program": "dft", "energy_above_hull_meV_per_atom": 7, "magnetic_order": "none"}, "notes_on_the_results": {"notes": ["The gap of these bands, 0.54 eV, is well under HSE06's with spin–orbit coupling, 1.53, but HSE06 can overstate the gaps of such compounds, so either may be the nearer.", "The remaining notes are on the crystal's structure and ground state.", "Without spin–orbit coupling, a narrow gap in r²SCAN of a compound of Sb, Te, Hg or Tl can be too wide as well as too narrow."]}, "run_times": {"this_property": ["r²SCAN single point with band energies (12 atoms, 5×5×5 k-mesh, bands at 37 k-points): 15 s on 4 vCPUs (Intel Xeon).", "r²SCAN single point with band energies, 5 runs (12 atoms, 5×5×5 k-mesh): from 11 s (bands at 216 k-points) to 20 s (bands at 320 k-points) on 16 vCPUs, summing to 78 s.", "BoltzTraP2, band interpolation and Boltzmann transport (12 atoms, 4 bands, 528 irreducible k-points): 20 s on 4 vCPUs (AMD EPYC).", "Together these used 23 vCPU-minutes."]}}